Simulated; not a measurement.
{"series": "A free film of tetragonal (P4₂/nmc) ZrO2 with (101) faces, 5 layers of cations thick, at its crystal's own lattice, bare", "what_changes": "the cell, in which a larger one allows more reconstructions", "about": "These values are gathered from the members' own records, and the series may have further members that aren't given here. A pair of members is compared in the methods that have both. The methods disagree on it if two put it in opposite orders, each by more than any stated margin, and it's otherwise too close to tell if one is within that margin. Signs are counted likewise. A percentage is null where the mean size is within the margin. Agreement between methods doesn't show that they're right.", "quantities": [{"quantity": "the mean surface energy of its two faces, in J/m²", "methods_and_checks": ["Single points, in VASP unless another code is named, on r²SCAN+rVV10 structures that the learned potential PET-MAD searched, at 0 K with static nuclei. One-shot HSE06 is HSE06's energy and levels on r²SCAN+rVV10's orbitals, without self-consistency. r²SCAN+rVV10's bare surface energies, as means over Wulff shapes, against 17 measured on oxides, nearly all by calorimetry on powders: 28% off on average (our mark is 25%), and 7 are too large in size; the changes between them are 79% off (mark 50%), and 37 of 49 go the right way. This missed our marks. The measurements disagree too: monoclinic ZrO2 has 3.45 J/m² by its heat of solution (Radha et al., 2009), and 1.93 by that of adsorbing water (Drazin and Castro, 2015). r²SCAN+rVV10's shifts of the outer atoms, against 18 from diffraction on TiO2, Al2O3, MgO and ZnO: 64% off on average (our mark is 40%), and 12 are too large in size; 16 of 18 have the right sign. This missed our marks. A search with twice the effort, from another seed, found a lower form, by over 0.02 J/m², in 0 of 40 bare films that keep their phase. The largest gain was 0.00 J/m², or 0% of their mean surface energy. The records give the forms so found, but a film with no such start may have missed as much."], "members": [{"member": "1×1", "r²SCAN+rVV10": 1.461, "r²SCAN": 1.239, "PBEsol": 1.191, "LDA": 1.411, "one-shot HSE06": 1.16}, {"member": "1×2", "r²SCAN+rVV10": 1.442, "r²SCAN": 1.214, "PBEsol": 1.165, "LDA": 1.396, "one-shot HSE06": 1.124}, {"member": "2×1", "r²SCAN+rVV10": 1.46, "r²SCAN": 1.238, "PBEsol": 1.191, "LDA": 1.411, "one-shot HSE06": 1.159}], "agreement": {"margin": 0.02, "all methods": {"on_each_member's_sign": {"agree": 3, "disagree": 0}, "on_each_pair's_order": {"agree": 0, "disagree": 0, "too_close_to_tell": 3}}, "r²SCAN against r²SCAN+rVV10": {"on_each_member's_sign": {"agree": 3, "disagree": 0}, "on_each_pair's_order": {"agree": 0, "disagree": 0, "too_close_to_tell": 3}, "mean_difference": -0.224, "mean_absolute_difference_as_percent_of_the_mean_size": 15.4, "mean_absolute_difference_in_changes_between_members_as_percent_of_their_mean_size": null}, "PBEsol against r²SCAN+rVV10": {"on_each_member's_sign": {"agree": 3, "disagree": 0}, "on_each_pair's_order": {"agree": 0, "disagree": 0, "too_close_to_tell": 3}, "mean_difference": -0.272, "mean_absolute_difference_as_percent_of_the_mean_size": 18.7, "mean_absolute_difference_in_changes_between_members_as_percent_of_their_mean_size": null}, "LDA against r²SCAN+rVV10": {"on_each_member's_sign": {"agree": 3, "disagree": 0}, "on_each_pair's_order": {"agree": 0, "disagree": 0, "too_close_to_tell": 3}, "mean_difference": -0.0483, "mean_absolute_difference_as_percent_of_the_mean_size": 3.3, "mean_absolute_difference_in_changes_between_members_as_percent_of_their_mean_size": null}, "one-shot HSE06 against r²SCAN+rVV10": {"on_each_member's_sign": {"agree": 3, "disagree": 0}, "on_each_pair's_order": {"agree": 0, "disagree": 0, "too_close_to_tell": 3}, "mean_difference": -0.307, "mean_absolute_difference_as_percent_of_the_mean_size": 21.1, "mean_absolute_difference_in_changes_between_members_as_percent_of_their_mean_size": null}}}, {"quantity": "the film's energy over the compound's usual crystal, in meV per cation", "methods_and_checks": ["Single points, in VASP unless another code is named, on r²SCAN+rVV10 structures that the learned potential PET-MAD searched, at 0 K with static nuclei. One-shot HSE06 is HSE06's energy and levels on r²SCAN+rVV10's orbitals, without self-consistency. r²SCAN+rVV10's bare surface energies, as means over Wulff shapes, against 17 measured on oxides, nearly all by calorimetry on powders: 28% off on average (our mark is 25%), and 7 are too large in size; the changes between them are 79% off (mark 50%), and 37 of 49 go the right way. This missed our marks. The measurements disagree too: monoclinic ZrO2 has 3.45 J/m² by its heat of solution (Radha et al., 2009), and 1.93 by that of adsorbing water (Drazin and Castro, 2015). r²SCAN+rVV10's shifts of the outer atoms, against 18 from diffraction on TiO2, Al2O3, MgO and ZnO: 64% off on average (our mark is 40%), and 12 are too large in size; 16 of 18 have the right sign. This missed our marks. A search with twice the effort, from another seed, found a lower form, by over 0.02 J/m², in 0 of 40 bare films that keep their phase. The largest gain was 0.00 J/m², or 0% of their mean surface energy. The records give the forms so found, but a film with no such start may have missed as much."], "members": [{"member": "1×1", "r²SCAN+rVV10": 475.5, "r²SCAN": 431.3, "PBEsol": 416.7, "LDA": 455.2, "one-shot HSE06": 425.8}, {"member": "1×2", "r²SCAN+rVV10": 470.2, "r²SCAN": 424.4, "PBEsol": 409.4, "LDA": 451.0, "one-shot HSE06": 415.7}, {"member": "2×1", "r²SCAN+rVV10": 475.4, "r²SCAN": 431.1, "PBEsol": 416.6, "LDA": 455.1, "one-shot HSE06": 425.6}], "agreement": {"margin": 3.0, "all methods": {"on_each_member's_sign": {"agree": 3, "disagree": 0}, "on_each_pair's_order": {"agree": 2, "disagree": 0, "too_close_to_tell": 1}}, "r²SCAN against r²SCAN+rVV10": {"on_each_member's_sign": {"agree": 3, "disagree": 0}, "on_each_pair's_order": {"agree": 2, "disagree": 0, "too_close_to_tell": 1}, "mean_difference": -44.8, "mean_absolute_difference_as_percent_of_the_mean_size": 9.5, "mean_absolute_difference_in_changes_between_members_as_percent_of_their_mean_size": 30.2}, "PBEsol against r²SCAN+rVV10": {"on_each_member's_sign": {"agree": 3, "disagree": 0}, "on_each_pair's_order": {"agree": 2, "disagree": 0, "too_close_to_tell": 1}, "mean_difference": -59.5, "mean_absolute_difference_as_percent_of_the_mean_size": 12.6, "mean_absolute_difference_in_changes_between_members_as_percent_of_their_mean_size": 37.7}, "LDA against r²SCAN+rVV10": {"on_each_member's_sign": {"agree": 3, "disagree": 0}, "on_each_pair's_order": {"agree": 2, "disagree": 0, "too_close_to_tell": 1}, "mean_difference": -19.9, "mean_absolute_difference_as_percent_of_the_mean_size": 4.2, "mean_absolute_difference_in_changes_between_members_as_percent_of_their_mean_size": 20.8}, "one-shot HSE06 against r²SCAN+rVV10": {"on_each_member's_sign": {"agree": 3, "disagree": 0}, "on_each_pair's_order": {"agree": 2, "disagree": 0, "too_close_to_tell": 1}, "mean_difference": -51.3, "mean_absolute_difference_as_percent_of_the_mean_size": 10.8, "mean_absolute_difference_in_changes_between_members_as_percent_of_their_mean_size": 90.6}}}, {"quantity": "the film's gap, in eV", "methods_and_checks": ["Single points, in VASP unless another code is named, on r²SCAN+rVV10 structures that the learned potential PET-MAD searched, at 0 K with static nuclei. One-shot HSE06 is HSE06's energy and levels on r²SCAN+rVV10's orbitals, without self-consistency. The crystals' ionisation energies in HSE06, one-shot or self-consistent, against 9 from photoemission on oxides and GaN: 7% off on average (our mark is 10%), and 3 are too large in size; the changes between them are 71% off (mark 50%), and 24 of 27 go the right way. This missed our marks. A search with twice the effort, from another seed, found a lower form, by over 0.02 J/m², in 0 of 40 bare films that keep their phase. The largest gain was 0.00 J/m², or 0% of their mean surface energy. The records give the forms so found, but a film with no such start may have missed as much. One-shot gaps are wider than self-consistent ones by 10% in TiO2, 32% in CeO2, and within 5% of them in our other compounds that had both."], "members": [{"member": "1×1", "r²SCAN+rVV10": 4.22, "one-shot HSE06": 5.45}, {"member": "1×2", "r²SCAN+rVV10": 4.48, "one-shot HSE06": 5.69}, {"member": "2×1", "r²SCAN+rVV10": 4.22, "one-shot HSE06": 5.46}], "agreement": {"margin": 0.05, "one-shot HSE06 against r²SCAN+rVV10": {"on_each_member's_sign": {"agree": 3, "disagree": 0}, "on_each_pair's_order": {"agree": 2, "disagree": 0, "too_close_to_tell": 1}, "mean_difference": 1.23, "mean_absolute_difference_as_percent_of_the_mean_size": 28.5, "mean_absolute_difference_in_changes_between_members_as_percent_of_their_mean_size": 11.5}}}, {"quantity": "the crystal's ionisation energy through the film's faces, as their mean, in eV", "methods_and_checks": ["Single points, in VASP unless another code is named, on r²SCAN+rVV10 structures that the learned potential PET-MAD searched, at 0 K with static nuclei. One-shot HSE06 is HSE06's energy and levels on r²SCAN+rVV10's orbitals, without self-consistency. The crystals' ionisation energies in HSE06, one-shot or self-consistent, against 9 from photoemission on oxides and GaN: 7% off on average (our mark is 10%), and 3 are too large in size; the changes between them are 71% off (mark 50%), and 24 of 27 go the right way. This missed our marks. A search with twice the effort, from another seed, found a lower form, by over 0.02 J/m², in 0 of 40 bare films that keep their phase. The largest gain was 0.00 J/m², or 0% of their mean surface energy. The records give the forms so found, but a film with no such start may have missed as much. One-shot gaps are wider than self-consistent ones by 10% in TiO2, 32% in CeO2, and within 5% of them in our other compounds that had both."], "members": [{"member": "1×1", "r²SCAN+rVV10": 7.58, "one-shot HSE06": 8.3}, {"member": "1×2", "r²SCAN+rVV10": 7.54, "one-shot HSE06": 8.26}, {"member": "2×1", "r²SCAN+rVV10": 7.58, "one-shot HSE06": 8.29}], "agreement": {"margin": 0.05, "one-shot HSE06 against r²SCAN+rVV10": {"on_each_member's_sign": {"agree": 3, "disagree": 0}, "on_each_pair's_order": {"agree": 0, "disagree": 0, "too_close_to_tell": 3}, "mean_difference": 0.717, "mean_absolute_difference_as_percent_of_the_mean_size": 9.5, "mean_absolute_difference_in_changes_between_members_as_percent_of_their_mean_size": null}}}, {"quantity": "the mean surface stress, in N/m", "methods_and_checks": ["Single points, in VASP unless another code is named, on r²SCAN+rVV10 structures that the learned potential PET-MAD searched, at 0 K with static nuclei. One-shot HSE06 is HSE06's energy and levels on r²SCAN+rVV10's orbitals, without self-consistency. It hasn't been checked against measurements. A search with twice the effort, from another seed, found a lower form, by over 0.02 J/m², in 0 of 40 bare films that keep their phase. The largest gain was 0.00 J/m², or 0% of their mean surface energy. The records give the forms so found, but a film with no such start may have missed as much."], "members": [{"member": "1×1", "r²SCAN+rVV10": 4.88}, {"member": "1×2", "r²SCAN+rVV10": 3.96}, {"member": "2×1", "r²SCAN+rVV10": 4.89}]}]}